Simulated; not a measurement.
{"formula": "Sr7CaMn4Fe4O24", "space_group": "R3m", "property": "Bader charges", "method": {"name": "r²SCAN+U (U = 1.7 eV on Mn and 2.5 eV on Fe), with Bader's analysis of the density", "program": "our DFT code", "known_error": "In our tests on over 100 crystals, our DFT code's and VASP's mean charges of an element differed by 0.01 e in the median, and by about 0.3 e at most, in perchlorates, where our DFT code's match a calculation with all the electrons."}, "notes": ["Sites are numbered by element in the order of the structure's list, and are given only where an element's atoms differ by 0.05 e or more.", "A Bader charge is not an oxidation state: in a salt it's usually smaller, and in an alloy it also counts how the atoms share the space.", "Our own script averages the atoms' charges, and gives any maximum of the density on a bond between two like atoms of a non-metal or metalloid to those atoms.", "Electrons between the atoms, as in an electride, count as an atom's unless the density has a maximum there.", "The remaining notes are on the crystal's structure and ground state.", "r²SCAN+U can choose the wrong magnetic order, or give one to a crystal that really has none."], "caution": "The crystal's structure or ground state is in some doubt; see the notes after the results.", "values": {"mean_charges_e": {"Sr": 1.63, "Ca": 1.65, "Mn": 2.0, "Fe": 1.97, "O": -1.2}, "charges_of_unlike_sites_e": {"O1": -1.17, "O2": -1.22, "O3": -1.21, "O4": -1.18, "O5": -1.22, "O6": -1.21}, "mean_basin_volumes_Å3": {"Sr": 14.9, "Ca": 11.8, "Mn": 6.6, "Fe": 6.6, "O": 11.6}}, "structure": {"cell": {"a": 10.822, "c": 13.254}, "sites": [["Sr", "3a", 0, 0, 0], ["Sr", "9b", 0.1663, 0.8337, 0.3326], ["Sr", "9b", 0.1671, 0.8329, 0.8331], ["Ca", "3a", 0, 0, 0.4961], ["Mn", "3a", 0, 0, 0.2497], ["Mn", "9b", 0.1672, 0.8328, 0.0829], ["Fe", "3a", 0, 0, 0.7485], ["Fe", "9b", 0.1661, 0.8339, 0.5825], ["O", "9b", 0.0817, 0.9183, 0.6657], ["O", "9b", 0.0831, 0.9169, 0.1674], ["O", "9b", 0.2514, 0.7486, 0.0018], ["O", "9b", 0.2507, 0.7493, 0.4982], ["O", "18c", 0.0012, 0.2513, 0.0001], ["O", "18c", 0.0864, 0.4185, 0.1658]], "relaxed_in": "r²SCAN+U (U = 1.7 eV on Mn and 2.5 eV on Fe)", "starting_structure": "a calculated one from the Materials Project"}, "ground_state": {"method": "r²SCAN+U", "program": "our DFT code", "energy_above_hull_meV_per_atom": 27, "magnetic_order": "ferrimagnetic"}, "notes_on_the_results": {"notes": ["The remaining notes are on the crystal's structure and ground state.", "The crystal comes out as a metal with its U, which suits insulators: a U favours moments, and an order of charges or orbitals that would open a gap can be missed."]}, "run_times": {"this_property": ["Our DFT code, r²SCAN+U single point with Bader charges (40 atoms, 256 k-points, spin-polarised): 3.0 min on 16 vCPUs (AMD EPYC)."]}}